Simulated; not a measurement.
{"material": "monolayer phosphorene on ZrN(100)", "family": "contacts to monolayer semiconductors", "design": {"channel": "phosphorene", "contact": "ZrN", "face": null}, "system": "monolayer phosphorene on ZrN(100)", "channel": "phosphorene", "contact": "ZrN", "contact_structure": "rock salt", "contact_face": "(100)", "method": "One unstrained sheet on a slab of the contact, relaxed in r²SCAN+rVV10 by our DFT code, with 0.1 eV of Gaussian smearing, from a structure that the learned potential PET-MAD had chosen and relaxed. The free sheet's HSE06 band edges, with spin–orbit shifts from r²SCAN in VASP, are placed by the electrostatic potential at the sheet's innermost atoms. The values are the cells' weighted mean.", "check_against_measurements": {"summary": "Against published spectra of 18 monolayers on clean conductors (such as those of Bruix et al.), hole barriers were 0.20 eV off (root mean square, and 0.64 at worst), and the change from one channel to another 0.13 eV off, while three monolayer transistors' electron barriers (Xing et al. and Liu et al.) were 0.16 to 0.63 eV under the calculated ones. The change from one contact to another is much less sure: in those spectra it was 0.23 eV off, no better than predicting no change (0.20), and in devices, mostly of thicker flakes that were calculated as one sheet, it was 0.34 eV off against 0.42, a gain that rests on one laboratory's series, with only 5 of 14 large calculated changes measured at half their size or more. One more measured contact gave no result, as its relaxation didn't settle. A later comparison, with one spectrum each of MoSSe, WSSe, PtTe₂, phosphorene, arsenene and PbI₂ (such as that of Sakano et al.), was worse: their hole barriers were 0.38 eV off (0.73 for phosphorene), and a change of channel 0.41 eV, against 0.73 for predicting none. Beyond those, only the dichalcogenides of Mo and W, PtSe₂, InSe and GaSe were compared. The other properties, the metallic compounds and most of the other contacts weren't.", "properties": {"electron barrier": {"bar": "missed, with an error of 0.23 eV in a change of contact in spectra, against 0.20 for predicting no change, though it met the bar in devices and, over all the spectra, for a change of channel", "least_change_taken_as_resolved": "0.45 eV"}, "hole barrier": {"bar": "missed, with an error of 0.23 eV in a change of contact in spectra, against 0.20 for predicting no change, though it met the bar in devices and, over all the spectra, for a change of channel", "least_change_taken_as_resolved": "0.45 eV"}}, "failed": {"a barrier's change between two contacts, against spectra": "an error in a change of 0.23 eV, against a bar of 0.40 and 0.20 for predicting no change, though it beat that against devices"}}, "limits": "This is an ideal, clean and static contact to an undoped sheet, unlike a metal that is evaporated straight onto one. The free sheet's edges are moved rigidly, which leaves out the contact's screening of the gap and the mixing of their states. Barriers read from transistors can be far lower. Only pure Fe, Co and Ni have spin, and no charge density wave is looked for. The sheet can shift one thin slab's work function by up to about 0.3 eV.", "caution": "Some of these results are doubtful; see the notes after them.", "definitions": "The electron barrier is the sheet's conduction edge less the Fermi level, and the hole barrier the Fermi level less its valence edge. The spacing is between the two facing planes of atoms. The work of separation parts the two without letting either relax.", "free_sheet": {"structure": "black phosphorus", "lattice_A": [3.287, 4.587], "ionisation_energy_eV": 5.432, "electron_affinity_eV": 3.915}, "values": {"electron_barrier_eV": 0.128, "hole_barrier_eV": 1.389, "work_function_of_slab_underside_eV": 2.207, "vacuum_level_change_on_adding_sheet_eV": 2.012, "rigid_work_of_separation_J_per_m2": 1.451, "spacing_between_outer_planes_A": 2.903}, "cells": [{"contact_thickness": "4 planes", "contact_strains": [0.0053, 0.0021], "area_A2": 105.52, "weight": 0.5, "values": {"electron_barrier_eV": 0.16, "hole_barrier_eV": 1.357, "work_function_of_slab_underside_eV": 2.177, "vacuum_level_change_on_adding_sheet_eV": 2.066, "rigid_work_of_separation_J_per_m2": 1.541, "spacing_between_outer_planes_A": 2.889}, "largest_force_eV_per_A": 0.013, "structure_from_learned_potential": {"cell_A": [[0.0, 4.587, 0.0], [-23.006, 0.0, 0.0], [0.0, 0.0, 26.276]], "symbols": ["P", "P", "P", "P", "P", "P", "P", "P", "P", "P", "P", "P", "P", "P", "P", "P", "P", "P", "P", "P", "P", "P", "P", "P", "P", "P", "P", "P", "Zr", "Zr", "Zr", "Zr", "Zr", "Zr", "Zr", "Zr", "Zr", "Zr", "N", "N", "N", "N", "N", "N", "N", "N", "N", "N", "Zr", "Zr", "Zr", "Zr", "Zr", "Zr", "Zr", "Zr", "Zr", "Zr", "N", "N", "N", "N", "N", "N", "N", "N", "N", "N", "Zr", "Zr", "Zr", "Zr", "Zr", "Zr", "Zr", "Zr", "Zr", "Zr", "N", "N", "N", "N", "N", "N", "N", "N", "N", "N", "Zr", "Zr", "Zr", "Zr", "Zr", "Zr", "Zr", "Zr", "Zr", "Zr", "N", "N", "N", "N", "N", "N", "N", "N", "N", "N"], "positions_A": [[-25.935, 2.734, 18.821], [-24.316, 4.185, 18.992], [-24.118, 5.029, 16.878], [-25.826, 6.426, 16.71], [-22.682, 2.728, 19.266], [-20.975, 4.163, 19.274], [-21.082, 4.928, 17.171], [-22.56, 6.546, 17.161], [-19.332, 2.709, 19.016], [-17.718, 4.162, 18.821], [-17.843, 5.051, 16.712], [-19.539, 6.46, 16.901], [-16.075, 2.743, 18.76], [-14.432, 4.164, 18.808], [-14.318, 5.054, 16.704], [-16.083, 6.409, 16.665], [-12.816, 2.711, 18.999], [-11.177, 4.164, 19.259], [-11.058, 4.934, 17.156], [-12.612, 6.455, 16.884], [-9.47, 2.727, 19.276], [-7.831, 4.184, 19.015], [-8.033, 5.02, 16.898], [-9.577, 6.551, 17.171], [-6.213, 2.733, 18.831], [-4.572, 4.155, 18.763], [-4.578, 5.065, 16.667], [-6.336, 6.427, 16.718], [-2.316, 2.297, 13.931], [-0.018, -0.004, 13.953], [-6.884, 2.297, 13.933], [-4.599, -0.014, 13.92], [-11.521, 2.295, 13.953], [-9.185, -0.005, 13.955], [-16.103, 2.305, 13.919], [-13.817, -0.007, 13.93], [-20.689, 2.295, 13.956], [-18.387, -0.007, 13.933], [-23.01, 2.306, 13.923], [-20.7, -0.011, 13.927], [-4.599, 2.304, 13.889], [-2.308, -0.017, 13.899], [-9.197, 2.304, 13.924], [-6.891, -0.018, 13.899], [-13.811, 2.309, 13.898], [-11.506, -0.012, 13.925], [-18.394, 2.31, 13.899], [-16.102, -0.012, 13.889], [-2.301, 0.0, 11.626], [0.0, 2.293, 11.626], [-6.902, 0.0, 11.626], [-4.601, 2.293, 11.626], [-11.503, 0.0, 11.626], [-9.203, 2.293, 11.626], [-16.105, 0.0, 11.626], [-13.804, 2.293, 11.626], [-20.706, 0.0, 11.626], [-18.405, 2.293, 11.626], [-23.006, 0.0, 11.741], [-20.706, 2.293, 11.741], [-4.601, 0.0, 11.741], [-2.301, 2.293, 11.741], [-9.203, 0.0, 11.741], [-6.902, 2.293, 11.741], [-13.804, 0.0, 11.741], [-11.503, 2.293, 11.741], [-18.405, 0.0, 11.741], [-16.105, 2.293, 11.741], [-2.301, 2.293, 9.394], [-23.006, 0.0, 9.394], [-6.902, 2.293, 9.394], [-4.601, 0.0, 9.394], [-11.503, 2.293, 9.394], [-9.203, 0.0, 9.394], [-16.105, 2.293, 9.394], [-13.804, 0.0, 9.394], [-20.706, 2.293, 9.394], [-18.405, 0.0, 9.394], [-23.006, 2.293, 9.324], [-20.706, 0.0, 9.324], [-4.601, 2.293, 9.324], [-2.301, 0.0, 9.324], [-9.203, 2.293, 9.324], [-6.902, 0.0, 9.324], [-13.804, 2.293, 9.324], [-11.503, 0.0, 9.324], [-18.405, 2.293, 9.324], [-16.105, 0.0, 9.324], [-2.301, 0.0, 7.194], [0.0, 2.293, 7.194], [-6.902, 0.0, 7.194], [-4.601, 2.293, 7.194], [-11.503, 0.0, 7.194], [-9.203, 2.293, 7.194], [-16.105, 0.0, 7.194], [-13.804, 2.293, 7.194], [-20.706, 0.0, 7.194], [-18.405, 2.293, 7.194], [-23.006, 0.0, 7.0], [-20.706, 2.293, 7.0], [-4.601, 0.0, 7.0], [-2.301, 2.293, 7.0], [-9.203, 0.0, 7.0], [-6.902, 2.293, 7.0], [-13.804, 0.0, 7.0], [-11.503, 2.293, 7.0], [-18.405, 0.0, 7.0], [-16.105, 2.293, 7.0]]}, "structure_after_dft": {"cell_A": [[0.0, 4.587, 0.0], [-23.006, 0.0, 0.0], [0.0, 0.0, 26.276]], "symbols": ["P", "P", "P", "P", "P", "P", "P", "P", "P", "P", "P", "P", "P", "P", "P", "P", "P", "P", "P", "P", "P", "P", "P", "P", "P", "P", "P", "P", "Zr", "Zr", "Zr", "Zr", "Zr", "Zr", "Zr", "Zr", "Zr", "Zr", "N", "N", "N", "N", "N", "N", "N", "N", "N", "N", "Zr", "Zr", "Zr", "Zr", "Zr", "Zr", "Zr", "Zr", "Zr", "Zr", "N", "N", "N", "N", "N", "N", "N", "N", "N", "N", "Zr", "Zr", "Zr", "Zr", "Zr", "Zr", "Zr", "Zr", "Zr", "Zr", "N", "N", "N", "N", "N", "N", "N", "N", "N", "N", "Zr", "Zr", "Zr", "Zr", "Zr", "Zr", "Zr", "Zr", "Zr", "Zr", "N", "N", "N", "N", "N", "N", "N", "N", "N", "N"], "positions_A": [[-25.924, 2.687, 18.858], [-24.317, 4.171, 18.972], [-24.15, 5.0, 16.795], [-25.848, 6.432, 16.694], [-22.663, 2.722, 19.145], [-20.98, 4.183, 19.158], [-21.051, 4.963, 17.025], [-22.578, 6.525, 17.01], [-19.319, 2.738, 18.988], [-17.713, 4.223, 18.864], [-17.801, 5.055, 16.697], [-19.489, 6.494, 16.814], [-16.068, 2.762, 18.815], [-14.42, 4.22, 18.855], [-14.343, 5.056, 16.693], [-16.073, 6.475, 16.687], [-12.814, 2.734, 18.971], [-11.159, 4.181, 19.145], [-11.072, 4.968, 17.009], [-12.646, 6.49, 16.794], [-9.476, 2.72, 19.158], [-7.816, 4.166, 18.99], [-7.986, 4.997, 16.816], [-9.546, 6.53, 17.027], [-6.209, 2.684, 18.866], [-4.565, 4.146, 18.817], [-4.57, 5.012, 16.687], [-6.296, 6.433, 16.698], [-2.307, 2.309, 13.966], [-0.016, -0.008, 13.988], [-6.893, 2.308, 13.969], [-4.601, -0.023, 13.949], [-11.519, 2.302, 13.988], [-9.188, -0.008, 13.99], [-16.105, 2.318, 13.949], [-13.811, -0.015, 13.967], [-20.691, 2.302, 13.99], [-18.396, -0.013, 13.97], [-23.01, 2.318, 13.898], [-20.703, -0.025, 13.902], [-4.6, 2.31, 13.872], [-2.314, -0.023, 13.876], [-9.2, 2.318, 13.902], [-6.889, -0.024, 13.876], [-13.817, 2.316, 13.875], [-11.508, -0.025, 13.897], [-18.392, 2.318, 13.876], [-16.103, -0.016, 13.872], [-2.301, 0.0, 11.641], [0.0, 2.293, 11.641], [-6.902, 0.0, 11.641], [-4.601, 2.293, 11.641], [-11.503, 0.0, 11.641], [-9.203, 2.293, 11.641], [-16.105, 0.0, 11.641], [-13.804, 2.293, 11.641], [-20.706, 0.0, 11.641], [-18.405, 2.293, 11.641], [-23.006, 0.0, 11.766], [-20.706, 2.293, 11.766], [-4.601, 0.0, 11.766], [-2.301, 2.293, 11.766], [-9.203, 0.0, 11.766], [-6.902, 2.293, 11.766], [-13.804, 0.0, 11.766], [-11.503, 2.293, 11.766], [-18.405, 0.0, 11.766], [-16.105, 2.293, 11.766], [-2.301, 2.293, 9.433], [-23.006, 0.0, 9.433], [-6.902, 2.293, 9.433], [-4.601, 0.0, 9.433], [-11.503, 2.293, 9.433], [-9.203, 0.0, 9.433], [-16.105, 2.293, 9.433], [-13.804, 0.0, 9.433], [-20.706, 2.293, 9.433], [-18.405, 0.0, 9.433], [-23.006, 2.293, 9.345], [-20.706, 0.0, 9.345], [-4.601, 2.293, 9.345], [-2.301, 0.0, 9.345], [-9.203, 2.293, 9.345], [-6.902, 0.0, 9.345], [-13.804, 2.293, 9.345], [-11.503, 0.0, 9.345], [-18.405, 2.293, 9.345], [-16.105, 0.0, 9.345], [-2.301, 0.0, 7.227], [0.0, 2.293, 7.227], [-6.902, 0.0, 7.227], [-4.601, 2.293, 7.227], [-11.503, 0.0, 7.227], [-9.203, 2.293, 7.227], [-16.105, 0.0, 7.227], [-13.804, 2.293, 7.227], [-20.706, 0.0, 7.227], [-18.405, 2.293, 7.227], [-23.006, 0.0, 7.069], [-20.706, 2.293, 7.069], [-4.601, 0.0, 7.069], [-2.301, 2.293, 7.069], [-9.203, 0.0, 7.069], [-6.902, 2.293, 7.069], [-13.804, 0.0, 7.069], [-11.503, 2.293, 7.069], [-18.405, 0.0, 7.069], [-16.105, 2.293, 7.069]]}}, {"contact_thickness": "5 planes", "contact_strains": [0.0053, 0.0021], "area_A2": 105.52, "weight": 0.5, "values": {"electron_barrier_eV": 0.095, "hole_barrier_eV": 1.422, "work_function_of_slab_underside_eV": 2.236, "vacuum_level_change_on_adding_sheet_eV": 1.958, "rigid_work_of_separation_J_per_m2": 1.361, "spacing_between_outer_planes_A": 2.917}, "largest_force_eV_per_A": 0.038, "structure_from_learned_potential": {"cell_A": [[0.0, 4.587, 0.0], [-23.006, 0.0, 0.0], [0.0, 0.0, 28.583]], "symbols": ["P", "P", "P", "P", "P", "P", "P", "P", "P", "P", "P", "P", "P", "P", "P", "P", "P", "P", "P", "P", "P", "P", "P", "P", "P", "P", "P", "P", "Zr", "Zr", "Zr", "Zr", "Zr", "Zr", "Zr", "Zr", "Zr", "Zr", "N", "N", "N", "N", "N", "N", "N", "N", "N", "N", "Zr", "Zr", "Zr", "Zr", "Zr", "Zr", "Zr", "Zr", "Zr", "Zr", "N", "N", "N", "N", "N", "N", "N", "N", "N", "N", "Zr", "Zr", "Zr", "Zr", "Zr", "Zr", "Zr", "Zr", "Zr", "Zr", "N", "N", "N", "N", "N", "N", "N", "N", "N", "N", "Zr", "Zr", "Zr", "Zr", "Zr", "Zr", "Zr", "Zr", "Zr", "Zr", "N", "N", "N", "N", "N", "N", "N", "N", "N", "N", "Zr", "Zr", "Zr", "Zr", "Zr", "Zr", "Zr", "Zr", "Zr", "Zr", "N", "N", "N", "N", "N", "N", "N", "N", "N", "N"], "positions_A": [[-32.179, 5.035, 21.059], [-30.536, 6.457, 21.108], [-30.422, 7.347, 19.004], [-32.186, 8.701, 18.963], [-28.922, 5.003, 21.304], [-27.283, 6.456, 21.57], [-27.166, 7.222, 19.468], [-28.715, 8.746, 19.189], [-25.574, 5.019, 21.578], [-23.935, 6.475, 21.31], [-24.144, 7.311, 19.196], [-25.688, 8.842, 19.474], [-22.318, 5.023, 21.12], [-20.675, 6.444, 21.049], [-20.682, 7.359, 18.959], [-22.446, 8.714, 19.011], [-19.03, 5.025, 21.108], [-17.412, 6.476, 21.285], [-17.206, 7.32, 19.174], [-18.917, 8.714, 19.002], [-15.778, 5.02, 21.565], [-14.07, 6.455, 21.583], [-14.174, 7.216, 19.481], [-15.648, 8.836, 19.462], [-12.426, 5.001, 21.321], [-10.814, 6.456, 21.121], [-10.94, 7.344, 19.013], [-12.635, 8.751, 19.206], [-2.283, 2.289, 16.258], [0.018, 0.004, 16.235], [-6.915, 2.288, 16.233], [-4.618, 0.002, 16.257], [-11.485, 2.288, 16.236], [-9.201, 0.013, 16.222], [-16.123, 2.29, 16.255], [-13.788, 0.002, 16.26], [-20.703, 2.28, 16.221], [-18.42, 0.005, 16.233], [-22.994, 2.276, 16.21], [-20.703, 0.012, 16.198], [-4.603, 2.281, 16.237], [-2.294, 0.011, 16.235], [-9.2, 2.283, 16.2], [-6.909, 0.017, 16.208], [-13.799, 2.282, 16.238], [-11.492, 0.017, 16.209], [-18.413, 2.277, 16.21], [-16.108, 0.012, 16.233], [-2.301, 0.0, 13.947], [0.0, 2.293, 13.947], [-6.902, 0.0, 13.947], [-4.601, 2.293, 13.947], [-11.503, 0.0, 13.947], [-9.203, 2.293, 13.947], [-16.105, 0.0, 13.947], [-13.804, 2.293, 13.947], [-20.706, 0.0, 13.947], [-18.405, 2.293, 13.947], [-23.006, 0.0, 14.014], [-20.706, 2.293, 14.014], [-4.601, 0.0, 14.014], [-2.301, 2.293, 14.014], [-9.203, 0.0, 14.014], [-6.902, 2.293, 14.014], [-13.804, 0.0, 14.014], [-11.503, 2.293, 14.014], [-18.405, 0.0, 14.014], [-16.105, 2.293, 14.014], [-2.301, 2.293, 11.662], [-23.006, 0.0, 11.662], [-6.902, 2.293, 11.662], [-4.601, 0.0, 11.662], [-11.503, 2.293, 11.662], [-9.203, 0.0, 11.662], [-16.105, 2.293, 11.662], [-13.804, 0.0, 11.662], [-20.706, 2.293, 11.662], [-18.405, 0.0, 11.662], [-23.006, 2.293, 11.669], [-20.706, 0.0, 11.669], [-4.601, 2.293, 11.669], [-2.301, 0.0, 11.669], [-9.203, 2.293, 11.669], [-6.902, 0.0, 11.669], [-13.804, 2.293, 11.669], [-11.503, 0.0, 11.669], [-18.405, 2.293, 11.669], [-16.105, 0.0, 11.669], [-2.301, 0.0, 9.391], [0.0, 2.293, 9.391], [-6.902, 0.0, 9.391], [-4.601, 2.293, 9.391], [-11.503, 0.0, 9.391], [-9.203, 2.293, 9.391], [-16.105, 0.0, 9.391], [-13.804, 2.293, 9.391], [-20.706, 0.0, 9.391], [-18.405, 2.293, 9.391], [-23.006, 0.0, 9.351], [-20.706, 2.293, 9.351], [-4.601, 0.0, 9.351], [-2.301, 2.293, 9.351], [-9.203, 0.0, 9.351], [-6.902, 2.293, 9.351], [-13.804, 0.0, 9.351], [-11.503, 2.293, 9.351], [-18.405, 0.0, 9.351], [-16.105, 2.293, 9.351], [-2.301, 2.293, 7.198], [0.0, 0.0, 7.198], [-6.902, 2.293, 7.198], [-4.601, 0.0, 7.198], [-11.503, 2.293, 7.198], [-9.203, 0.0, 7.198], [-16.105, 2.293, 7.198], [-13.804, 0.0, 7.198], [-20.706, 2.293, 7.198], [-18.405, 0.0, 7.198], [-23.006, 2.293, 7.0], [-20.706, 0.0, 7.0], [-4.601, 2.293, 7.0], [-2.301, 0.0, 7.0], [-9.203, 2.293, 7.0], [-6.902, 0.0, 7.0], [-13.804, 2.293, 7.0], [-11.503, 0.0, 7.0], [-18.405, 2.293, 7.0], [-16.105, 0.0, 7.0]]}, "structure_after_dft": {"cell_A": [[0.0, 4.587, 0.0], [-23.006, 0.0, 0.0], [0.0, 0.0, 28.583]], "symbols": ["P", "P", "P", "P", "P", "P", "P", "P", "P", "P", "P", "P", "P", "P", "P", "P", "P", "P", "P", "P", "P", "P", "P", "P", "P", "P", "P", "P", "Zr", "Zr", "Zr", "Zr", "Zr", "Zr", "Zr", "Zr", "Zr", "Zr", "N", "N", "N", "N", "N", "N", "N", "N", "N", "N", "Zr", "Zr", "Zr", "Zr", "Zr", "Zr", "Zr", "Zr", "Zr", "Zr", "N", "N", "N", "N", "N", "N", "N", "N", "N", "N", "Zr", "Zr", "Zr", "Zr", "Zr", "Zr", "Zr", "Zr", "Zr", "Zr", "N", "N", "N", "N", "N", "N", "N", "N", "N", "N", "Zr", "Zr", "Zr", "Zr", "Zr", "Zr", "Zr", "Zr", "Zr", "Zr", "N", "N", "N", "N", "N", "N", "N", "N", "N", "N", "Zr", "Zr", "Zr", "Zr", "Zr", "Zr", "Zr", "Zr", "Zr", "Zr", "N", "N", "N", "N", "N", "N", "N", "N", "N", "N"], "positions_A": [[-32.17, 5.022, 21.091], [-30.529, 6.485, 21.142], [-30.434, 7.331, 19.009], [-32.177, 8.737, 18.982], [-28.91, 5.012, 21.288], [-27.264, 6.47, 21.475], [-27.178, 7.258, 19.343], [-28.748, 8.778, 19.132], [-25.578, 5.016, 21.486], [-23.927, 6.474, 21.309], [-24.088, 7.292, 19.155], [-25.649, 8.818, 19.357], [-22.306, 5.004, 21.156], [-20.667, 6.468, 21.093], [-20.673, 7.333, 18.983], [-22.412, 8.743, 19.018], [-19.026, 5.004, 21.144], [-17.405, 6.475, 21.289], [-17.244, 7.296, 19.134], [-18.932, 8.74, 19.009], [-15.761, 5.016, 21.474], [-14.074, 6.468, 21.487], [-14.145, 7.255, 19.358], [-15.674, 8.816, 19.343], [-12.423, 5.013, 21.308], [-10.803, 6.485, 21.155], [-10.909, 7.329, 19.017], [-12.585, 8.782, 19.154], [-2.288, 2.292, 16.244], [0.01, 0.009, 16.236], [-6.91, 2.284, 16.235], [-4.616, 0.002, 16.244], [-11.493, 2.285, 16.236], [-9.202, 0.019, 16.224], [-16.119, 2.292, 16.244], [-13.791, 0.002, 16.244], [-20.706, 2.276, 16.225], [-18.413, 0.011, 16.235], [-22.996, 2.277, 16.207], [-20.705, 0.011, 16.2], [-4.606, 2.277, 16.226], [-2.297, 0.016, 16.228], [-9.202, 2.283, 16.2], [-6.912, 0.016, 16.206], [-13.8, 2.278, 16.228], [-11.493, 0.017, 16.207], [-18.415, 2.278, 16.206], [-16.109, 0.016, 16.226], [-2.301, 0.0, 13.968], [0.0, 2.293, 13.968], [-6.902, 0.0, 13.968], [-4.601, 2.293, 13.968], [-11.503, 0.0, 13.968], [-9.203, 2.293, 13.968], [-16.105, 0.0, 13.968], [-13.804, 2.293, 13.968], [-20.706, 0.0, 13.968], [-18.405, 2.293, 13.968], [-23.006, 0.0, 13.994], [-20.706, 2.293, 13.994], [-4.601, 0.0, 13.994], [-2.301, 2.293, 13.994], [-9.203, 0.0, 13.994], [-6.902, 2.293, 13.994], [-13.804, 0.0, 13.994], [-11.503, 2.293, 13.994], [-18.405, 0.0, 13.994], [-16.105, 2.293, 13.994], [-2.301, 2.293, 11.671], [-23.006, 0.0, 11.671], [-6.902, 2.293, 11.671], [-4.601, 0.0, 11.671], [-11.503, 2.293, 11.671], [-9.203, 0.0, 11.671], [-16.105, 2.293, 11.671], [-13.804, 0.0, 11.671], [-20.706, 2.293, 11.671], [-18.405, 0.0, 11.671], [-23.006, 2.293, 11.692], [-20.706, 0.0, 11.692], [-4.601, 2.293, 11.692], [-2.301, 0.0, 11.692], [-9.203, 2.293, 11.692], [-6.902, 0.0, 11.692], [-13.804, 2.293, 11.692], [-11.503, 0.0, 11.692], [-18.405, 2.293, 11.692], [-16.105, 0.0, 11.692], [-2.301, 0.0, 9.413], [0.0, 2.293, 9.413], [-6.902, 0.0, 9.413], [-4.601, 2.293, 9.413], [-11.503, 0.0, 9.413], [-9.203, 2.293, 9.413], [-16.105, 0.0, 9.413], [-13.804, 2.293, 9.413], [-20.706, 0.0, 9.413], [-18.405, 2.293, 9.413], [-23.006, 0.0, 9.391], [-20.706, 2.293, 9.391], [-4.601, 0.0, 9.391], [-2.301, 2.293, 9.391], [-9.203, 0.0, 9.391], [-6.902, 2.293, 9.391], [-13.804, 0.0, 9.391], [-11.503, 2.293, 9.391], [-18.405, 0.0, 9.391], [-16.105, 2.293, 9.391], [-2.301, 2.293, 7.231], [0.0, 0.0, 7.231], [-6.902, 2.293, 7.231], [-4.601, 0.0, 7.231], [-11.503, 2.293, 7.231], [-9.203, 0.0, 7.231], [-16.105, 2.293, 7.231], [-13.804, 0.0, 7.231], [-20.706, 2.293, 7.231], [-18.405, 0.0, 7.231], [-23.006, 2.293, 7.063], [-20.706, 0.0, 7.063], [-4.601, 2.293, 7.063], [-2.301, 0.0, 7.063], [-9.203, 2.293, 7.063], [-6.902, 0.0, 7.063], [-13.804, 2.293, 7.063], [-11.503, 0.0, 7.063], [-18.405, 2.293, 7.063], [-16.105, 0.0, 7.063]]}}], "notes_on_the_results": {"notes": ["in the slab's own method the sheet's conduction edge lies at −0.13 eV from the Fermi level, so with 0.1 eV of smearing electrons enter that band and hold the Fermi level there; the electron barrier uses HSE06's edge with its spin–orbit shift, which lies at +0.26 eV from that one", "the sheet is chemically bound, by over 1 J/m², so mixed states may lie in its gap, and the barriers only say where the free sheet's edges would lie"]}, "run_times": ["starting structure from the learned potential PET-MAD, 2 runs (108 to 128 atoms): 50 to 66 s each on 16 vCPUs (AMD EPYC, Intel Xeon).", "r²SCAN+rVV10 relaxation in our DFT code, 2 runs (108 to 128 atoms): 274 to 312 s each on 60 vCPUs (AMD EPYC).", "r²SCAN+rVV10 single point in our DFT code, 2 runs (108 to 128 atoms): 102 to 152 s each on 60 vCPUs (AMD EPYC).", "r²SCAN+rVV10 single points on the whole and its two parts in our DFT code, 2 runs (108 to 128 atoms): 197 to 225 s each on 60 vCPUs (AMD EPYC)."]}